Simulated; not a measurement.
{"formula": "CrAl14", "space_group": "P4_2/mnm", "property": "Bader charges", "method": {"name": "r²SCAN, with Bader's analysis of the density", "program": "our DFT code", "known_error": "In our tests on over 100 crystals, our DFT code's and VASP's mean charges of an element differed by 0.01 e in the median, and by about 0.3 e at most, in perchlorates, where our DFT code's match a calculation with all the electrons."}, "notes": ["Sites are numbered by element in the order of the structure's list, and are given only where an element's atoms differ by 0.05 e or more.", "A range is over the atoms of one site, which the magnetic order or its distortion makes unlike.", "A Bader charge is not an oxidation state: in a salt it's usually smaller, and in an alloy it also counts how the atoms share the space.", "Our own script averages the atoms' charges, and gives any maximum of the density on a bond between two like atoms of a non-metal or metalloid to those atoms.", "Electrons between the atoms, as in an electride, count as an atom's unless the density has a maximum there.", "The remaining notes are on the crystal's structure and ground state.", "r²SCAN puts the magnetic metals Cr, Fe and Co too low in energy beside many of their compounds, so one that has been made can seem unstable, most of all where that element is among its competing phases.", "r²SCAN can give a metal moments that are too large, or that the real one lacks, and can choose the wrong order."], "caution": "The crystal's structure or ground state is in some doubt; see the notes after the results.", "structure": {"cell": {"a": 9.642, "c": 5.129}, "sites": [["Cr", "2a", 0, 0, 0], ["Al", "4f", 0.4035, 0.4035, 0], ["Al", "8i", 0.0699, 0.7376, 0], ["Al", "8i", 0.1309, 0.457, 0], ["Al", "8j", 0.1741, 0.1741, 0.2506]], "relaxed_in": "r²SCAN", "starting_structure": "a calculated one from the Open Quantum Materials Database"}, "values": {"mean_charges_e": {"Cr": -0.59, "Al": 0.04}, "charges_of_unlike_sites_e": {"Al1": 0.39, "Al2": -0.01, "Al3": -0.08, "Al4": {"from": 0.0, "to": 0.09}}, "mean_basin_volumes_Å3": {"Cr": 16.6, "Al": 15.8}}, "ground_state": {"method": "r²SCAN", "program": "our DFT code", "energy_above_hull_meV_per_atom": 89, "magnetic_order": "antiferromagnetic"}, "notes_on_the_results": {"notes": ["The remaining notes are on the crystal's structure and ground state.", "In its magnetic order, a distortion shifts atoms by up to 0.07 Å, which is averaged out in the structure that is given."]}, "run_times": {"this_property": ["Our DFT code, r²SCAN single point with Bader charges (60 atoms, 96 k-points, spin-polarised): 4.2 min on 16 vCPUs (Intel Xeon)."]}}